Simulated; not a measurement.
{"formula": "Ta4AlC3", "space_group": "P6_3/mmc", "property": "the elastic constants, and the bulk, shear and Young's moduli", "method": {"name": "small strains, starting from the crystal as relaxed in r²SCAN", "program": "our DFT code", "run_in": "r²SCAN", "as_run": ["Our DFT code strained the relaxed crystal, in r²SCAN."], "in_general": "The cell is strained slightly along each independent direction, its atoms are relaxed, and the elastic constants are read from the stresses, in the ground state's own method and magnetic order. The moduli are Hill's means for a dense polycrystal at 0 K. They say how a perfect crystal gives at first, and nothing of when it yields or breaks. Our DFT code, VASP or ABINIT gives the forces and stresses, and our own scripts fit the constants to them. Outside our DFT code they also relax the atoms, and they correct VASP's stress for its cutoff.", "caveats": ["Two forms have this group. This is α, of the Ti₄AlN₃ type, and β is calculated apart."]}, "notes": ["Our DFT code strained the relaxed crystal, in r²SCAN."], "caution": "Some of these results are doubtful; see the notes after them.", "values": {"bulk_modulus_in_GPa": 248, "shear_modulus_in_GPa": 159, "Young's_modulus_in_GPa": 393}, "structure": {"cell": {"a": 3.125, "c": 24.168}, "sites": [["Ta", "4e", 0, 0, 0.1574], ["Ta", "4f", "1/3", "2/3", 0.0553], ["Al", "2c", "1/3", "2/3", 0.25], ["C", "2a", 0, 0, 0], ["C", "4f", "1/3", "2/3", 0.6079]], "relaxed_in": "r²SCAN", "starting_structure": "a measured one from the Crystallography Open Database"}, "notes_on_the_results": {"notes": ["Elastic constants in GPa (atoms relaxed under strains of about 2%, x along a and y in the plane of a and b): C₁₁ = 462, C₁₂ = 159, C₁₃ = 152, C₃₃ = 393, C₄₄ = 183.", "A polycrystal, by Hill's mean: bulk modulus 248 GPa, shear modulus 159 GPa, Young's modulus 393 GPa, Poisson's ratio 0.24.", "A strain moves atoms by up to 0.06 Å, so a constant may depend on the strain's size."]}, "run_times": {"this_calculation": ["Our DFT code, r²SCAN relaxation in a fixed cell for the elastic constants, 5 runs (16 atoms, 1,452 k-points): from 15 s (3 steps) to 1.9 min (6 steps) on 16 vCPUs (AMD EPYC), summing to 4.8 min.", "Our DFT code, r²SCAN single point for the elastic constants (16 atoms, 1,452 k-points): 6 s on 16 vCPUs (AMD EPYC).", "Together these used 78 vCPU-minutes."]}}